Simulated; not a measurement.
{"formula": "Tl2CaMgBr6", "space_group": "R-3", "property": "refractive index and optical absorption", "method": {"name": "r²SCAN+rVV10 by independent particles, moved to HSE06's gap, without excitons, local fields, phonons or spin–orbit coupling", "program": "dft", "known_error": "In our tests on 54 crystals with direct gaps over 1.2 eV, it missed the refractive index measured below the gap by 3% on average, while Abbe numbers were about a quarter too high, and absorption near the edge was often only half the measured."}, "notes": ["If p, d or f levels of Tl form a band edge, spin–orbit coupling mixes them, which can brighten a weak or forbidden transition, though not one that parity forbids, and can shrink the spread between polarisations.", "The onsets share the error of HSE06's gap. In our tests on ten halides of Tl or Pb, HSE06 without spin–orbit coupling missed the measured gap by 0.3 eV on average, either way.", "In our tests on five halides of Tl or Pb, HSE06's gap with the coupling was 0.4 to 1.0 eV narrower than the measured one.", "Coordinates of k are in the reciprocal axes of the conventional cell.", "The remaining notes are on the crystal's structure and ground state.", "Without spin–orbit coupling, the gap in r²SCAN+rVV10 of a halide of Tl or Pb is typically about 10% too narrow.", "With spin–orbit coupling a gap in r²SCAN+rVV10 is usually too narrow, so it needn't be nearer the real one than the gap without."], "caution": "Some of these results are doubtful; see the notes after them.", "structure": {"cell": {"a": 7.707, "c": 18.125}, "sites": [["Tl", "6c", 0, 0, 0.2631], ["Ca", "3a", 0, 0, 0], ["Mg", "3b", 0, 0, 0.5], ["Br", "18f", 0.0169, 0.4344, 0.2494]], "relaxed_in": "r²SCAN+rVV10", "starting_structure": "a calculated one from the Alexandria database"}, "values": {"refractive_index_at_long_wavelengths": 1.96, "electronic_permittivity": 3.86, "refractive_index_at_589_nm": 2.02, "refractive_index_at_589_nm_by_polarisation": {"across c": 2.03, "along c": 1.99}, "birefringence_at_long_wavelengths": 0.036, "birefringence_at_589_nm": 0.04, "abbe_number": 24, "onset_of_direct_absorption_at_1_per_μm_eV": 4.77, "onset_above_band_gap_eV": 0.08, "onset_of_direct_absorption_at_10_per_μm_eV": 4.99, "direct_absorption_at_589_nm_per_μm": 0, "efficiency_of_an_ideal_solar_cell_0.5_μm_thick_by_direct_absorption_percent": 0.0}, "ground_state": {"method": "r²SCAN+rVV10", "program": "dft", "energy_above_hull_meV_per_atom": 38, "magnetic_order": "none"}, "notes_on_the_results": {"notes": ["Every transition is moved up by 0.54 eV, which makes the least direct gap 4.73 eV, as in HSE06. The band gap in HSE06 is 4.70 eV, and without phonons nothing is absorbed between the two.", "The transition across r²SCAN+rVV10's least direct gap, at the zone-boundary point k = (0, 0, 1.5), is forbidden or nearly so: its Kane energy 2|p|²/m is under 0.01 eV. The first transition at that point whose mean Kane energy is 1 eV or more lies 0.05 eV higher.", "Some polarisation reaches 1 per μm at 4.74 eV, and at 4.85 eV all of them do, a spread of 0.11 eV. By axis, it is first reached at 4.85 eV across c and 4.74 eV along c.", "Up to 12 eV, the mean ε₂, smoothed by 0.1 eV, has peaks of 7.6 at 6.7 eV and 4.2 at 10.1 eV.", "Spin–orbit coupling, which is left out, narrows the least direct gap by 0.30 eV, and may move the onsets by as much.", "The remaining notes are on the crystal's structure and ground state.", "The crystal's relaxation began in space group R3 with 10 atoms in the primitive cell, and ended within 0.03 Å of the higher symmetry of space group R-3."]}, "run_times": {"this_property": ["HSE06 single point with band energies (10 atoms, 16 k-points, bands at 4 k-points): 13 s on 16 vCPUs (AMD EPYC).", "r²SCAN+rVV10 single point with independent-particle optics (10 atoms, 4×4×4 k-mesh, 104 bands, k·p interpolation between the k-points): 93 s on 4 vCPUs (Intel Xeon).", "r²SCAN+rVV10 single point with independent-particle optics (10 atoms, 4×4×4 k-mesh, 1 k-point for the optics, 32 empty bands): 43 s on 4 vCPUs (Intel Xeon).", "Together these used 13 vCPU-minutes."]}}